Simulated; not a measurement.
{"formula": "Pb2AsAt", "space_group": "R-3m", "property": "relaxed structure and formation energy", "method": {"name": "r²SCAN+rVV10", "program": "dft", "known_error": "On compounds with a large volume per atom in our tests, it missed measured formation enthalpies by 0.06 eV per atom and volumes by 1.7% on average."}, "notes": ["A learned potential took the relaxation's first steps, and DFT finished it. No distortion of lower symmetry was looked for, except any that an order of spins or orbitals brings, so the crystal may be unstable against one.", "The values with spin–orbit coupling rest on a further run, with no atom moved. All the others leave it out. In our tests on four compounds of Pb, formation energies lay 0.12 eV per atom below measured enthalpies on average without the coupling, and 0.03 below with it.", "The hull is built from a list of measured and predicted phases of these elements, in the same method. Most of those were relaxed by a learned potential and then loosely by DFT, which in a few left the potential's cell as it was.", "The states at the Fermi level are averaged over about 0.1 eV.", "Our list of phases has no other structure of this formula, so none was compared.", "Nearly all the compounds of At from which the hull is built are copies of like elements' compounds, so a missing competing phase is likelier than usual.", "Spin–orbit coupling, left out unless a result names it, is strong in At. In our r²SCAN tests it raised four astatides' formation energies by 0.2 eV per At atom, lowered KAtF₄'s by as much, and narrowed the astatides' gaps by up to 0.9 eV.", "Astatine has no stable isotope, so this crystal is radioactive."], "values": {"formation_energy_eV_per_atom": -0.304, "energy_above_hull_meV_per_atom": 0, "band_gap_eV": 0.0, "states_at_fermi_level_per_eV_per_atom": 0.05, "unenhanced_sommerfeld_coefficient_mJ_per_K2_per_mol_of_atoms": 0.11, "density_g_per_cm3": 8.7, "volume_Å3_per_atom": 33.37, "magnetic_order": "none", "formation_energy_with_spin_orbit_eV_per_atom": -0.203, "band_gap_with_spin_orbit_eV": 0.0, "states_at_fermi_level_with_spin_orbit_per_eV_per_atom": 0.07, "dimensions_of_bonding": 3, "is_polar": false, "nearest_neighbours_Å": {"Pb–As": 2.98, "Pb–At": 3.51}, "neighbours": {"Pb": "3 As at 2.98 Å and 3 At at 3.51 Å [PbAs₃At₃ octahedron, angles 78 to 96°]", "As": "6 Pb at 2.98 Å", "At": "6 Pb at 3.51 Å"}, "shortest_distances_of_other_pairs_Å": {"Pb–Pb": 3.99}, "lowest_mixture_of_other_formulas": [{"formula": "Pb3AsAt3", "space_group": "P2_1/m", "share_of_atoms": 0.583, "formation_energy_eV_per_atom": -0.416, "structure_is_by_analogy": true}, {"formula": "Pb3As2", "space_group": "R-3m", "share_of_atoms": 0.417, "formation_energy_eV_per_atom": -0.105, "structure_is_from": "Alexandria"}], "energy_above_that_mixture_meV_per_atom": -17}, "structure": {"cell": {"a": 4.42, "c": 23.668}, "sites": [["Pb", "6c", 0, 0, 0.2686], ["As", "3a", 0, 0, 0], ["At", "3b", 0, 0, 0.5]], "relaxed_in": "r²SCAN+rVV10", "before_relaxation": {"source": "a guess, made by putting other elements into another crystal's structure, with its cell estimated from like compounds, by learned potentials and a fit to DFT's volumes", "space_group": "R-3m", "cell": {"a": 4.409, "c": 24.717}, "sites": [["Pb", "6c", 0, 0, 0.2708], ["As", "3a", 0, 0, 0], ["At", "3b", 0, 0, 0.5]]}}, "notes_on_the_results": {"notes": ["Through its 3 As, Pb shares edges with 3 Pb, and corners with 9 Pb (Pb–As–Pb 96 to 180°). That count leaves out At.", "The formation energy is relative to fcc Pb, grey As and solid At₂ (a calculated form, as the solid has never been made).", "The relaxed crystal is itself among the listed phases, one built by analogy with a form of Pb₂AsI.", "No moments survive from a start with parallel spins.", "It has no gap, as the valence and conduction bands overlap, by at least 0.30 eV.", "With spin–orbit coupling it has no gap, as the valence and conduction bands overlap by at least 0.34 eV. Without it there is none, as they overlap by at least 0.30 eV. The two overlaps come from different k-points, so a change in them needn't all be the coupling's."]}, "run_times": {"relaxation_and_ground_state": ["The learned potential PET-MAD, first guess at the structure, which DFT may not use (4 atoms): 18 s on 4 vCPUs (AMD EPYC).", "r²SCAN+rVV10 single point, 3 runs (4 atoms): from 11 s (256 k-points, light settings) to 25 s (75 k-points, spin-polarised) on 4 vCPUs (Intel Xeon), summing to 51 s.", "r²SCAN+rVV10 relaxation (4 atoms, 338 k-points, 13 steps): 3.5 min on 4 vCPUs (Intel Xeon).", "r²SCAN+rVV10 relaxation (4 atoms, 1,728 k-points, 3 steps): 29 s on 16 vCPUs (Intel Xeon).", "r²SCAN+rVV10 single point with band energies, 3 runs (4 atoms, 392 k-points): from 21 s (bands at 19 k-points) to 37 s (bands at 180 k-points) on 4 vCPUs (Intel Xeon), summing to 79 s.", "r²SCAN+rVV10 single point with band energies (4 atoms, 392 k-points, bands at 610 k-points): 16 s on 16 vCPUs (Intel Xeon).", "r²SCAN+rVV10 single point with density of states (4 atoms, 1,323 k-points): 10 s on 16 vCPUs (Intel Xeon).", "r²SCAN+rVV10+SOC single point with density of states (4 atoms, 1,323 k-points): 54 s on 16 vCPUs (Intel Xeon).", "r²SCAN+rVV10+SOC single point with band energies (4 atoms, 1,323 k-points, bands at 11 k-points): 40 s on 16 vCPUs (Intel Xeon).", "Together these used 64 vCPU-minutes."]}}